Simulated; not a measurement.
{"fragment": "Mo((CH3)3CN)2(N(CH3)2)2", "formula": "MoC12H30N4", "covered_by": "CO*, 9 in the cell, or 5.4 a nm²", "face": "Mo(321)", "about": "Part of a network of reactions for the thermal atomic layer deposition of Mo on itself. The slab was cut from the crystal at rev-vdW-DF2's lattice (a = 3.149 Å), and is 8.2 Å thick, with its lowest 45% of atoms held. It has narrow (110) terraces, between close-packed steps. In rev-vdW-DF2's tests of this slab with Cl, CO and an adatom, a finer k-mesh than the energies' moved an energy of adsorption by up to 0.02 eV (0.9%), a wider cell (where the site was the same) by 0.010 eV (0.5%), and more held layers by 0.007 eV (0.4%), where the percentages are of those energies' mean size.", "method": "Plane-wave PAW DFT in our DFT code. rev-vdW-DF2 made the structures and vibrations, from starts that learned potentials proposed, and r²SCAN+rVV10, optB88-vdW and RPBE are single points on those structures. optB88-vdW is close kin to rev-vdW-DF2, so their agreement shows little. RPBE has no dispersion, so it binds large fragments too weakly, to the slab and to each other. A star marks what is adsorbed. Energies are electronic, with no zero-point energy unless they say so. PET-MAD ran with D3 dispersion. The slab is Mo99, with its lowest 45 atoms held, in a cell of 1.67 nm² by 30 Å, with a dipole correction. Its k-mesh is 2×2 shifted for structures and 2×2 shifted for energies, which are extrapolated from a Gaussian smearing of 0.2 eV. Each energy had a search for lower electronic states. rev-vdW-DF2's also tested for a magnet, and the other methods have spin only where it found one. In a bond or a structure the slab's atoms are marked (s) and the layer's (l), and z is from the slab's highest atom under the layer alone. Atoms count as bonded within 1.22 times the sum of their covalent radii plus 0.1 Å, and hollows of different stacking aren't told apart. Wavenumbers are with the slab held still, so by the reduced mass the stretch of a bond to one of its atoms is too low, by up to about half where that atom is much the lighter. The layer is held still too, so the stretch of a heavy atom's bond to one of its light atoms can be several times too low. The layer's copies are spectators, and whatever the equation names is added to them. Every structure has that same count, which stay whole on the slab but are arranged anew, and its energy is taken against the layer alone, as its own search arranged it, which needn't be the lowest way. What is added can squeeze the spectators into the rest of a small cell, which can cost more than on a wide face at this coverage. Only a metal atom that is added, bare or in a complex, may bond to spectators, and not if one of its ligands is their like. Any other bond to one counts as another species, and so as another step. Whether such a layer would form, or last at a process's temperature, isn't tested here.", "the_layer_alone_in_rev-vdW-DF2": {"copies_by_their_bonds": {"C to 4 Mo; O to 1 Mo": 4, "C to 3 Mo; O to 2 Mo": 4, "C to 4 Mo; O to 2 Mo": 1}}, "known_errors": ["Against 9 binding energies of H, O and small molecules on Ru, Rh and Ir, derived from measurements, the mean absolute error was 0.33 eV (29% of the mean size) in rev-vdW-DF2, 0.49 (43%) in r²SCAN+rVV10, 0.33 (29%) in optB88-vdW and 0.29 (25%) in RPBE. In rev-vdW-DF2, all of them were too strong. RPBE's error is mostly that of NH₃ and two alkanes, which it binds too weakly or not at all. In rev-vdW-DF2, 7 differences between them of over 0.2 eV (0.61 on average) were 25% off, and 100% had the right sign. So rev-vdW-DF2 missed our pass mark (0.2 eV and 25%, with differences under 50% off and 85% right in sign). Trends between faces are barely tested. No measured case had a halogen, a precursor or a large ligand, or was on Mo or a compound.", "In all 26 whole reactions that were checked against tabulated enthalpies (of metal halides, carbonyls and RuO₄), all four methods put the way from the gaseous precursor to the film too far uphill, by a mean 1.6 to 1.9 eV a molecule (47% to 57% of the mean size). Their spread doesn't show this error, and how it's shared among the steps is unknown.", "That check is of clean faces. Among spectators only two values were checked, water's binding among O on Ru and CO's barrier to burning among O on Rh (with 0.44 of a layer, against the measured 0.5), and the mean absolute error was 0.18 eV (20% of the mean size) in rev-vdW-DF2, 0.33 (37%) in r²SCAN+rVV10, 0.18 (21%) in optB88-vdW and 0.27 (30%) in RPBE. These are too few for a pass.", "A lower arrangement may exist. A fragment that is no step's reactant has seldom had such a start.", "Of 161 random states and tops on covered faces, a search twice as long from another seed found one lower by over 0.1 eV for 29 (18%), by 1.12 eV at most, and only a higher one for 25. It found one for 1 of the 2 that had none.", "In 14 random cases with no spin in the narrower cells, VASP's r²SCAN+rVV10 gave the saddles' heights over their two ends within 0.008 eV of this program's on average (1.0% of their mean size), and 0.04 eV at worst."], "search": "The learned potential PET-MAD relaxed 56 starts, and then 64 changes to the lowest. The starts brought the free molecule down onto the layer or into a hole in it, or took its poses from the clean face, so a lower form may lie behind a barrier. One more had DFT's state on the clean face, held while the spectators settled. Some were set aside, as it broke up (3 starts). Another learned potential relaxed the lowest again. DFT relaxed 7 of the proposed structures. The given state is from one that was taken from the path of a step.", "reaction": "Mo((CH3)3CN)2(N(CH3)2)2(g) → Mo((CH3)3CN)2(N(CH3)2)2*", "its_energy_eV": {"covered": {"rev-vdW-DF2": -3.29, "r²SCAN+rVV10": -3.76, "optB88-vdW": -3.52, "RPBE": 1.48, "range": "5.24 eV, 174% of their mean size (0.47 eV without RPBE)", "signs": "differ, but only by RPBE's"}, "clean": {"rev-vdW-DF2": -4.97, "r²SCAN+rVV10": -5.71, "optB88-vdW": -4.96, "RPBE": -0.73}}, "rise_from_the_clean_face_eV": {"rev-vdW-DF2": 1.69, "r²SCAN+rVV10": 1.94, "optB88-vdW": 1.45, "RPBE": 2.21, "range": "0.76 eV, 42% of their mean size (0.49 eV without RPBE)", "signs": "agree"}, "entrance": "PET-MAD pressed the molecule through the layer onto the slab and lifted it off in several ways, and DFT relaxed only the highest point of the lowest one or two, with the height of its centre held and springs that keep its bonds from stretching far, which can raise it. A point whose layer then moved by over 0.8 Å is passed over, so the easiest way in may be lower. It lay 3.2 Å from the slab, and at -0.66 eV against the free molecule in rev-vdW-DF2. So no clear barrier over the gas was seen, but the potential may hide one further in.", "in_rev-vdW-DF2": {"bonded": "Mo to 3 Mo; N to 2 Mo (×2); N to 1 Mo", "bonded_on_the_clean_face": "Mo to 5 Mo; N to 1 Mo (×4); C to 1 Mo; H to 1 Mo", "bonds_to_the_slab_Å": {"Mo1–Mo(s)": [2.54, 2.72, 2.99], "N15–Mo(s)": [2.07, 2.19], "N29–Mo(s)": [2.04, 2.17], "N34–Mo(s)": [2.35]}, "own_bonds_Å": {"C2–C6": 1.53, "C6–C7": 1.54, "C6–C11": 1.53, "Mo1–N15": 2.12, "C6–N15": 1.52, "C16–C20": 1.53, "C20–C21": 1.54, "C20–C25": 1.54, "Mo1–N29": 2.17, "C20–N29": 1.52, "Mo1–N34": 2.21, "C30–N34": 1.48, "N34–C35": 1.47, "Mo1–N43": 1.97, "C39–N43": 1.45, "N43–C44": 1.46}, "bader_charge_e": -1.05, "bader_charges_e": {"Mo1": 1.3, "C2": 0.02, "C6": 0.31, "C7": 0.01, "C11": 0.01, "N15": -1.16, "C16": 0.03, "C20": 0.3, "C21": -0.05, "C25": 0.02, "N29": -1.16, "C30": 0.26, "N34": -1.1, "C35": 0.32, "C39": 0.34, "N43": -1.02, "C44": 0.32}, "work_function_eV": {"the_layer_alone": 5.38, "with_it": 4.24}, "wavenumbers_cm-1": "49 71 83 101 103 115 127 132 143 150 153 162 170 178 187 192 201 212 215 221 230 239 245 251 257 262 271 289 294 299 301 313 338 345 359 380 391 399 406 415 450 497 501 521 524 535 551 552 607 757 763 834 850 891 897 899 905 913 921 924 943 986 995 1000 1007 1009 1013 1039 1047 1083 1089 1102 1124 1130 1136 1179 1184 1188 1192 1198 1213 1335 1339 1347 1354 1364 1365 1373 1376 1382 1390 1392 1395 1397 1404 1409 1412 1418 1423 1424 1426 1431 1433 1439 1442 1446 1451 1456 1462 1466 1468 2806 2807 2878 2884 2890 2898 2921 2929 2941 2948 2951 2953 2958 2962 2964 2989 2993 2999 3003 3009 3018 3019 3032 3055 3056 3063 3067 3091 3116 3133", "to_the_nearest_spectators_Å": ["H33–O(l) 1.88", "H37–O(l) 2.20", "H12–O(l) 2.23"], "structure_Å": "Mo1 0.00 0.00 1.59; C2 0.22 2.53 4.07; H3 0.57 1.52 4.31; H4 -0.87 2.56 4.12; H5 0.60 3.21 4.86; C6 0.78 3.01 2.73; C7 2.30 3.09 2.92; H8 2.86 3.11 1.96; H9 2.58 4.02 3.44; H10 2.68 2.23 3.48; C11 0.22 4.41 2.41; H12 -0.87 4.42 2.40; H13 0.58 5.14 3.15; H14 0.55 4.76 1.42; N15 0.51 2.06 1.58; C16 -3.12 2.57 2.86; H17 -3.73 2.98 2.04; H18 -3.65 2.78 3.80; H19 -2.17 3.10 2.86; C20 -2.96 1.06 2.70; C21 -4.40 0.56 2.41; H22 -5.10 0.99 3.14; H23 -4.52 -0.53 2.47; H24 -4.76 0.95 1.43; C25 -2.46 0.42 4.01; H26 -2.82 1.00 4.87; H27 -1.36 0.41 4.06; H28 -2.82 -0.61 4.13; N29 -2.05 0.72 1.53; C30 -0.17 -3.15 1.98; H31 -0.39 -3.41 3.03; H32 -0.46 -4.04 1.38; H33 0.89 -2.97 1.88; N34 -0.98 -1.98 1.56; C35 -2.29 -2.24 2.18; H36 -3.03 -1.48 1.90; H37 -2.68 -3.22 1.88; H38 -2.20 -2.25 3.28; C39 3.00 -0.14 2.61; H40 3.22 0.51 1.74; H41 3.59 -1.06 2.51; H42 3.35 0.38 3.52; N43 1.59 -0.45 2.68; C44 1.29 -1.15 3.92; H45 1.58 -0.54 4.80; H46 0.22 -1.38 4.01; H47 1.85 -2.10 3.97; Mo(s) -1.08 -1.53 -0.74; Mo(s) 1.27 -0.27 -0.80; Mo(s) -0.93 1.72 -0.03; Mo(s) 1.63 2.60 -0.07; Mo(s) -3.05 0.00 -0.09; O(l) 2.53 -2.49 1.09; O(l) -2.52 -5.27 1.12; O(l) -2.44 4.39 0.83"}, "doubts": ["Some of these results are doubtful; see the notes after them."], "notes_on_the_results": {"doubts": ["In rev-vdW-DF2 3 of 7 starts of Mo((CH3)3CN)2(N(CH3)2)2* on the clean face didn't stay as they were. The lowest of those became Mo((CH3)3CN)2(N(CH3)2)* + N(CH3)2*, 1.67 eV below the given state, which may be short-lived."]}, "run_times": ["a search for a fragment's layers with the learned potential PET-MAD (161 atoms): 7,889 s on 16 vCPUs (Intel Xeon).", "anneals by molecular dynamics, and relaxations with a learned potential, and not DFT (117 atoms): 109 s on one shared H100.", "relaxations with a learned potential, and not DFT, 2 runs (117 to 164 atoms): 1 to 2 s each on one shared H100.", "rev-vdW-DF2 relaxation of a slab in our DFT code, 11 runs (117 to 164 atoms): 179 to 2,117 s each on 16 vCPUs (AMD EPYC, Intel Xeon).", "rev-vdW-DF2 single point on a slab in our DFT code, with a search for lower electronic states, 6 runs (117 to 164 atoms): 82 to 2,678 s each on 16 vCPUs (AMD EPYC, Intel Xeon).", "a search for a fragment's poses with the learned potential PET-MAD (146 atoms): 4,624 s on 16 vCPUs (Intel Xeon).", "a search for a fragment's poses among spectators with the learned potential PET-MAD (164 atoms): 2,871 s on 16 vCPUs (AMD EPYC).", "a search for spectators' places around a held fragment with the learned potential PET-MAD (164 atoms): 311 s on 16 vCPUs (AMD EPYC).", "r²SCAN+rVV10 single point on a slab in our DFT code, with a search for lower electronic states, 4 runs (117 to 164 atoms): 307 to 774 s each on 16 vCPUs (AMD EPYC, Intel Xeon).", "optB88-vdW single point on a slab in our DFT code, with a search for lower electronic states, 4 runs (117 to 164 atoms): 83 to 240 s each on 16 vCPUs (AMD EPYC, Intel Xeon).", "RPBE single point on a slab in our DFT code, with a search for lower electronic states, 4 runs (117 to 164 atoms): 53 to 121 s each on 16 vCPUs (AMD EPYC, Intel Xeon).", "rev-vdW-DF2 force constants of an adsorbate by finite differences in our DFT code, 8 runs (164 atoms): 2,329 to 5,808 s each on 16 vCPUs (AMD EPYC, Intel Xeon).", "rev-vdW-DF2 relaxation with a molecule's height held in our DFT code, with the learned potential PET-MAD choosing the steps (164 atoms): 934 s on 16 vCPUs (AMD EPYC).", "a run of our DFT code that needed more memory (164 atoms): 3,364 s on 16 vCPUs (Intel Xeon).", "rev-vdW-DF2 single point on a slab in our DFT code, with a search for lower electronic states (164 atoms): 461 s on 32 vCPUs (AMD EPYC)."]}